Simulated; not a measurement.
{"series": "MoO2(CH3C(O)CHC(CH2)O)(acac)* (acac is acetylacetonate, C5H7O2), on the clean faces of conductors", "what_changes": "the face", "about": "These values are gathered from the members' own records, and the series may have further members that aren't given here. A pair of members is compared in the methods that have both. The methods disagree on it if two put it in opposite orders, each by more than any stated margin, and it's otherwise too close to tell if one is within that margin. Signs are counted likewise. A percentage is null where the mean size is within the margin. Agreement between methods doesn't show that they're right.", "quantities": [{"quantity": "the energy of Mo(solid) + 10 CH4(g) + 6 H2O(g) → MoO2(CH3C(O)CHC(CH2)O)(acac)* + 19.5 H2(g), in eV", "methods_and_checks": ["Plane-wave PAW DFT. rev-vdW-DF2 made the structures and vibrations, from starts that learned potentials proposed, and r²SCAN+rVV10, optB88-vdW and RPBE are single points on those structures. optB88-vdW is close kin to rev-vdW-DF2, so their agreement shows little, and RPBE has no dispersion, so it binds large fragments too weakly. A star marks what is adsorbed. Each fragment is alone in its cell on a clean face, where a film that grows is crowded and rough. Energies are electronic, with no zero-point energy unless they say so. Against 9 binding energies of H, O and small molecules on Ru, Rh and Ir, derived from measurements, the mean absolute error was 0.33 eV (29% of the mean size) in rev-vdW-DF2, 0.49 (43%) in r²SCAN+rVV10, 0.33 (29%) in optB88-vdW and 0.29 (25%) in RPBE. In rev-vdW-DF2, all of them were too strong. RPBE's error is mostly that of NH₃ and two alkanes, which it binds too weakly or not at all. In rev-vdW-DF2, 7 differences between them of over 0.2 eV (0.61 on average) were 25% off, and 100% had the right sign. So rev-vdW-DF2 missed our pass mark (0.2 eV and 25%, with differences under 50% off and 85% right in sign). Trends between faces are barely tested. No measured case had a halogen, a precursor or a large ligand, or was on Mo or a compound. In all 26 whole reactions that were checked against tabulated enthalpies (of metal halides, carbonyls and RuO₄), all four methods put the way from the gaseous precursor to the film too far uphill, by a mean 1.6 to 1.9 eV a molecule (47% to 57% of the mean size). Their spread doesn't show this error, and how it's shared among the steps is unknown."], "members": [{"member": "Mo(111)", "rev-vdW-DF2": 2.59, "r²SCAN+rVV10": 3.21, "optB88-vdW": 2.23, "RPBE": 8.75}, {"member": "Mo(321)", "rev-vdW-DF2": 2.39, "r²SCAN+rVV10": 2.96, "optB88-vdW": 2.13, "RPBE": 8.71}], "agreement": {"margin": 0.05, "all methods but RPBE": {"on_each_member's_sign": {"agree": 2, "disagree": 0}, "on_each_pair's_order": {"agree": 1, "disagree": 0}}, "all methods": {"on_each_member's_sign": {"agree": 2, "disagree": 0}, "on_each_pair's_order": {"agree": 0, "disagree": 0, "too_close_to_tell": 1}}, "r²SCAN+rVV10 against rev-vdW-DF2": {"on_each_member's_sign": {"agree": 2, "disagree": 0}, "on_each_pair's_order": {"agree": 1, "disagree": 0}, "mean_difference": 0.595, "mean_absolute_difference_as_percent_of_the_mean_size": 23.9, "mean_absolute_difference_in_changes_between_members_as_percent_of_their_mean_size": 25.0}, "optB88-vdW against rev-vdW-DF2": {"on_each_member's_sign": {"agree": 2, "disagree": 0}, "on_each_pair's_order": {"agree": 1, "disagree": 0}, "mean_difference": -0.31, "mean_absolute_difference_as_percent_of_the_mean_size": 12.4, "mean_absolute_difference_in_changes_between_members_as_percent_of_their_mean_size": 50.0}, "RPBE against rev-vdW-DF2": {"on_each_member's_sign": {"agree": 2, "disagree": 0}, "on_each_pair's_order": {"agree": 0, "disagree": 0, "too_close_to_tell": 1}, "mean_difference": 6.24, "mean_absolute_difference_as_percent_of_the_mean_size": 250.6, "mean_absolute_difference_in_changes_between_members_as_percent_of_their_mean_size": 80.0}}}]}